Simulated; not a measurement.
{"formula": "Ca2(O2)Br2", "space_group": "C2/m", "property": "band gap", "method": {"name": "HSE06, without phonons or spin–orbit coupling, but for the values that name the coupling", "program": "dft", "known_error": "In our tests on crystals other than halides to which it gave 4 to 6 eV, HSE06 missed 14 measured band gaps by 0.4 eV on average, nearly always too narrow, and 28 edges of absorption by as much, either way."}, "notes": ["HSE06's band edges were sought on its k-mesh, at points where the ground state's bands lie at or near their edges, and where its own levels pointed to a narrower gap. So a place that symmetry doesn't fix is usually taken from those bands, and is only rough.", "Coordinates of k are in the reciprocal axes of the conventional cell."], "structure": {"cell": {"a": 6.297, "b": 4.429, "c": 9.214, "beta": 93.32}, "sites": [["Ca", "4i", 0.2044, 0, 0.847], ["O", "4g", 0, 0.3312, 0], ["Br", "4i", 0.1941, 0, 0.3289]], "relaxed_in": "r²SCAN+rVV10", "starting_structure": "a calculated one from the Alexandria database"}, "values": {"band_gap_eV": 4.54, "gap_type": "indirect", "valence_top_at": "Γ", "conduction_bottom_at": "near k = (0, 0.52, 0.5)", "least_direct_gap_eV": 4.85, "least_direct_gap_at": "zone-boundary point k = (0.5, 0.5, 0)", "band_gap_with_spin_orbit_eV": 4.48}, "ground_state": {"method": "r²SCAN+rVV10", "program": "dft", "energy_above_hull_meV_per_atom": 33, "band_gap_eV": 3.34, "magnetic_order": "none"}, "notes_on_the_results": {"notes": ["The gap with spin–orbit coupling is HSE06's, less the 0.06 eV that the coupling takes from the gap in r²SCAN on this structure."]}, "run_times": {"this_property": ["HSE06 single point with band energies (6 atoms, 42 k-points, bands at 7 k-points): 5 s on 16 vCPUs (AMD EPYC 9R45).", "r²SCAN single point, 2 runs (6 atoms): 3 s (72 k-points) and 8 s (288 k-points) on 4 vCPUs (AMD EPYC).", "r²SCAN single point with band energies, 2 runs (6 atoms, 72 k-points): 4 s (bands at 14 k-points) and 9 s (bands at 165 k-points) on 4 vCPUs (AMD EPYC).", "r²SCAN+SOC single point with band energies (6 atoms, 72 k-points, with a search for the band edges over many further k-points): 11 s on 16 vCPUs (Intel Xeon).", "Together these used 5.9 vCPU-minutes.", "Of these, the runs added for a study of the band edges with spin–orbit coupling (methods run: r²SCAN, r²SCAN+SOC) used 4.5 vCPU-minutes.", "A calculation may also rest on runs that weren't added for it."]}}